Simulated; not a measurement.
{"formula": "Rb4Ce3PaS8", "space_group": "R-3m", "property": "relaxed structure and formation energy", "method": {"name": "r²SCAN+rVV10", "program": "dft", "known_error": "On compounds of Pa to Cm in our tests, with or without rVV10, it missed over 50 measured formation enthalpies by 0.07 to 0.08 eV per atom and 147 volumes by 2.2% on average. Its competing phases and elements may have used any of our builds. Put on one zero, their energies agreed within 0.13 meV per atom in nine of ten, but about one magnetic run in fifty ended in another state."}, "notes": ["A learned potential took the relaxation's first steps, and DFT finished it. No distortion of lower symmetry was looked for, except any that an order of spins or orbitals brings, so the crystal may be unstable against one.", "The values with spin–orbit coupling rest on a further run, with no atom moved and the spins started along c. All the others leave it out. With Pa to Cm we haven't tested the coupling's effect on the formation energy against measurement, and it can differ much between functionals and between programs.", "The hull is built from a list of measured and predicted phases of these elements, in the same method. Most of those were relaxed by a learned potential and then loosely by DFT, which in a few left the potential's cell as it was.", "In our tests the cohesive energies of Th to Cm missed by up to 1 eV per atom.", "The states at the Fermi level are averaged over about 0.1 eV.", "A label such as Rb1 counts that element's sites, in the structure's order.", "The formation energy is relative to bcc Rb, fcc Ce, tetragonal Pa and orthorhombic S₈.", "Our list of phases has no other structure of this formula, so none was compared.", "Few compounds of Pa have been made, so a missing competing phase is likelier than usual.", "r²SCAN leaves the 4f electron of trivalent Ce at the Fermi level, which can make an insulator a metal. A partly filled 4f shell has several states in r²SCAN, and a calculation can end in one that is up to 0.1 eV per atom above the lowest.", "A partly filled 5f shell has several states in r²SCAN, and a calculation can end in one that is up to 0.1 eV per atom above the lowest, with another gap and another ranking of the magnetic orders.", "The moments on protactinium are the spins alone, without the orbital moment, which opposes the spin and is usually as large or larger. The real moments on protactinium, and their order, may be quite different, or they may vanish.", "Protactinium has no stable isotope, so this crystal is radioactive.", "r²SCAN puts the filled 5f levels of protactinium too high and the empty ones too low, which can close a gap, and then makes its magnetic order unreliable.", "r²SCAN+rVV10 can give a metal moments that are too large, or that the real one lacks, and can choose the wrong order.", "The moment on Ce is the spin alone, without the orbital moment, which opposes the spin and is usually larger."], "structure": {"cell": {"a": 8.416, "c": 22.834}, "sites": [["Rb", "3a", 0, 0, 0], ["Rb", "9e", 0.5, 0, 0], ["Ce", "9d", 0.5, 0, 0.5], ["Pa", "3b", 0, 0, 0.5], ["S", "6c", 0, 0, 0.2339], ["S", "18h", 0.1617, 0.8383, 0.5663]], "relaxed_in": "r²SCAN+rVV10", "before_relaxation": {"source": "a calculated one from the Alexandria database", "space_group": "R-3m", "cell": {"a": 8.418, "c": 23.104}, "sites": [["Rb", "3a", 0, 0, 0], ["Rb", "9e", 0.5, 0, 0], ["Ce", "9d", 0.5, 0, 0.5], ["Pa", "3b", 0, 0, 0.5], ["S", "6c", 0, 0, 0.2328], ["S", "18h", 0.1611, 0.8389, 0.5652]]}}, "values": {"formation_energy_eV_per_atom": -2.014, "energy_above_hull_meV_per_atom": 23, "cohesive_energy_eV_per_atom": 5.0, "band_gap_eV": 0.0, "states_at_fermi_level_per_eV_per_atom": 0.5, "unenhanced_sommerfeld_coefficient_mJ_per_K2_per_mol_of_atoms": 1.17, "density_g_per_cm3": 4.44, "volume_Å3_per_atom": 29.18, "magnetic_order": "ferromagnetic", "kind_of_order_is_decided_in_this_method": true, "net_moment_μB_per_formula_unit": 4.99, "formation_energy_with_spin_orbit_eV_per_atom": -2.019, "band_gap_with_spin_orbit_eV": 0.0, "states_at_fermi_level_with_spin_orbit_per_eV_per_atom": 0.56, "dimensions_of_bonding": 3, "is_polar": false, "nearest_neighbours_Å": {"Pa–S": 2.8, "Ce–S": 2.87, "Rb–S": 3.31}, "neighbours": {"Rb1": "6 S at 3.39 Å [RbS₆ octahedron, angles 79 to 101°]", "Rb2": "6 S (4 at 3.31 and 2 at 3.33 Å) [RbS₆ octahedron, angles 76 to 104°]", "Ce": "6 S (2 at 2.87 and 4 at 2.89 Å) [CeS₆ octahedron, angles 83 to 97°]", "Pa": "6 S at 2.80 Å [PaS₆ octahedron, angles 86 to 94°]", "S1": "3 Ce at 2.87 Å and 3 Rb at 3.33 Å", "S2": "1 Pa at 2.80 Å, 2 Ce at 2.89 Å and 3 Rb (2 at 3.31 and 1 at 3.39 Å)"}, "lowest_mixture_of_other_formulas": [{"formula": "RbCeS2", "space_group": "R-3m", "share_of_atoms": 0.75, "formation_energy_eV_per_atom": -2.128, "structure_is_from": "the Materials Project"}, {"formula": "Rb2PaS3", "space_group": "C2/m", "share_of_atoms": 0.188, "formation_energy_eV_per_atom": -1.767, "structure_is_from": "Alexandria"}, {"formula": "PaS", "space_group": "Fm-3m", "share_of_atoms": 0.062, "formation_energy_eV_per_atom": -1.753, "structure_is_by_analogy": true}], "energy_above_that_mixture_meV_per_atom": 23}, "notes_on_the_results": {"notes": ["Through its 6 S, Ce shares edges with 4 Ce and 2 Pa. Through its 6 S, Pa shares edges with 6 Ce. That count leaves out Rb."]}, "run_times": {"relaxation_and_ground_state": ["The learned potential PET-MAD, first guess at the structure, which DFT may not use (16 atoms): 14 s on 4 vCPUs (AMD EPYC).", "r²SCAN+rVV10 single point, 2 runs (16 atoms, spin-polarised): 2.1 min (3×3×3 k-mesh, light settings) and 4.1 min (25 k-points) on 4 vCPUs (Intel Xeon).", "r²SCAN+rVV10 single point, 14 runs (spin-polarised): from 44 s (16 atoms, 3×3×3 k-mesh, light settings) to 11 min (32 atoms, 54 k-points, light settings) on 16 vCPUs, summing to 40 min.", "r²SCAN+rVV10 single point (16 atoms, 448 k-points, spin-polarised): 38 min on 32 vCPUs (Intel Xeon).", "r²SCAN+rVV10 relaxation, 3 runs (16 atoms, spin-polarised): from 3.6 min (108 k-points, 6 steps) to 25 min (8×8×8 k-mesh, 2 steps) on 16 vCPUs (Intel Xeon), summing to 39 min.", "r²SCAN+rVV10 relaxation, 3 runs (16 atoms, spin-polarised, 4 steps): from 13 min (108 k-points) to 55 min (8×8×8 k-mesh) on 32 vCPUs (Intel Xeon), summing to 88 min.", "r²SCAN+rVV10 single point (16 atoms, 108 k-points, light settings): 7 s on 16 vCPUs (Intel Xeon).", "r²SCAN+rVV10 relaxation, with its SCF unconverged, 2 runs (16 atoms, spin-polarised): 3.5 min (108 k-points) and 6.0 min (96 k-points) on 16 vCPUs (Intel Xeon).", "r²SCAN+rVV10 single point with band energies, 2 runs (16 atoms, 8×8×8 k-mesh, spin-polarised): 16 min (bands at 5 k-points) and 17 min (bands at 150 k-points) on 16 vCPUs (Intel Xeon).", "r²SCAN+rVV10 single point with density of states (16 atoms, 48 k-points, 384-point k-mesh for the density of states, spin-polarised): 3.1 min on 16 vCPUs (Intel Xeon).", "r²SCAN+rVV10+SOC single point with density of states (16 atoms, 48 k-points, 384-point k-mesh for the density of states): 19 min on 16 vCPUs (Intel Xeon).", "Together these used 106 vCPU-hours."]}}